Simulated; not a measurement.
{"formula": "KTlSeO4", "space_group": "Cmcm", "property": "Bader charges", "method": {"name": "r²SCAN, with Bader's analysis of the density", "program": "our DFT code", "known_error": "In our tests on over 100 crystals, our DFT code's and VASP's mean charges of an element differed by 0.01 e in the median, and by about 0.3 e at most, in perchlorates, where our DFT code's match a calculation with all the electrons."}, "notes": ["A Bader charge is not an oxidation state: in a salt it's usually smaller, and in an alloy it also counts how the atoms share the space.", "Our own script averages the atoms' charges, and gives any maximum of the density on a bond between two like atoms of a non-metal or metalloid to those atoms.", "The values leave out spin–orbit coupling.", "The remaining notes are on the crystal's structure and ground state.", "The gap in r²SCAN is typically 20 to 30% too narrow, by our tests.", "With spin–orbit coupling a gap in r²SCAN is usually too narrow, so it needn't be nearer the real one than the gap without."], "values": {"mean_charges_e": {"K": 0.89, "Tl": 0.82, "Se": 2.93, "O": -1.16}, "mean_basin_volumes_Å3": {"K": 20.3, "Tl": 30.1, "Se": 8.4, "O": 18.1}}, "structure": {"cell": {"a": 6.217, "b": 10.297, "c": 8.195}, "sites": [["K", "4a", 0, 0, 0], ["Tl", "4c", 0, 0.3136, 0.25], ["Se", "4c", 0, 0.6514, 0.25], ["O", "8f", 0, 0.2559, 0.5868], ["O", "8g", 0.2149, 0.5559, 0.25]], "relaxed_in": "r²SCAN", "starting_structure": "a calculated one, made by putting other elements into a structure from the Materials Project or the Crystallography Open Database and relaxing it with the learned potential PET-OMat"}, "ground_state": {"method": "r²SCAN", "program": "our DFT code", "energy_above_hull_meV_per_atom": 10, "magnetic_order": "none"}, "run_times": {"this_property": ["Our DFT code, r²SCAN single point with Bader charges (14 atoms, 144 k-points): 16 s on 4 vCPUs (Intel Xeon)."]}}